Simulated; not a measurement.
{"material": "amorphous La₀.₇Be₀.₃O₁.₃₅ on SiGe", "family": "amorphous insulators on silicon, germanium and other cubic channels", "design": {"channel": "SiGe", "host": "La", "guest": "Be", "share": 0.3, "nitrogen": 0}, "what": "one cell of amorphous La₀.₇Be₀.₃O₁.₃₅", "formula": "Be13La30O58", "method": "Quenched from the melt with the learned potential PET-MAD, which also gave the vibrations, and relaxed with its cell in r²SCAN (our DFT code). The gap with vibrations is from one snapshot, so its difference from the gap at rest is noisy. A gap is at Γ. It passes over one filled level for every 20 anions, and up to as many empty ones that are spread over fewer than ten atoms. The optical permittivity is from r²SCAN in VASP.", "check_against_measurements": {"summary": "This method failed its check, against internal photoemission from one group on 12 channels and photoemission from seven groups on silicon. Between channels, a change in the insulator's conduction edge over the channel's valence edge was 0.68 eV off (root mean square), where 0.5 was allowed and predicting no change gives 0.70. A change of insulator was 0.69 eV off for electrons, against 0.64, and 0.87 for holes, against 0.92. Without silica, both were about twice as far off as predicting no change. Against internal photoemission, the conduction edges of insulators other than silica lay 0.5 eV too low on silicon, on average, and 0.5 eV too high on germanium. Barriers for holes were 0.7 eV too high on average, and Al₂O₃'s and HfO₂'s on silicon 0.9 to 2.3 eV too high. Nine of the alloy channels weren't compared, SiGe among them. The channel's gap, which the barrier for electrons subtracts, is unchecked, as are the density, the permittivity and the bonds.", "properties": {}}, "caveats": ["By our own rule, a cell is partly crystallised if its cations' strongest Bragg peak is over half a perfect crystal's. Glassy ones have 0.15 to 0.4 of it, and some lie between.", "The hybrid's gaps of these glasses can miss those of real films by about 2 eV either way. Silica's is 9.9 eV against a measured 8.9 (Afanas'ev and Stesmans, 2000)."], "quench_ps": 14.4, "partly_crystallised": false, "density_g_cm3": 5.62, "optical_permittivity_zz": 3.997, "gap_ev": {"r2scan": 3.857, "hse06": 4.872, "dielectric_dependent_pbe0": 5.614, "dielectric_dependent_pbe0_with_vibrations": 5.469}, "cations": {"Be": {"anions_around": 3.308, "median_bond_angstrom": 1.569}, "La": {"anions_around": 6.667, "median_bond_angstrom": 2.479}}, "largest_force_left_ev_angstrom": 0.056, "structure_from_learned_potential": {"lattice_angstrom": [[11.52, 0.0, 0.0], [0.0, 11.52, 0.0], [0.0, 0.0, 11.52]], "sites_fractional": [["Be", 0.6198, 0.517, 0.6278], ["Be", 0.9427, 0.1346, 0.7801], ["O", 0.5197, 0.3196, 0.8472], ["La", 0.9036, 0.8478, 0.8515], ["La", 0.894, 0.5569, 0.9967], ["O", 0.1483, 0.2008, 0.5569], ["O", 0.942, 0.6574, 0.7996], ["La", 0.9534, 0.8447, 0.3981], ["O", 0.23, 0.7647, 0.2524], ["O", 0.3025, 0.9156, 0.6797], ["Be", 0.9729, 0.0626, 0.1919], ["O", 0.7193, 0.9338, 0.2971], ["O", 0.5951, 0.1748, 0.019], ["La", 0.1256, 0.0232, 0.6482], ["La", 0.1149, 0.8488, 0.0943], ["Be", 0.5709, 0.3062, 0.9761], ["La", 0.6728, 0.2906, 0.4637], ["La", 0.7678, 0.8232, 0.1352], ["O", 0.9951, 0.6474, 0.4634], ["O", 0.4729, 0.3627, 0.0636], ["Be", 0.3849, 0.9491, 0.7827], ["O", 0.401, 0.2377, 0.4513], ["O", 0.8392, 0.1489, 0.8718], ["O", 0.1431, 0.9547, 0.4572], ["O", 0.8039, 0.9643, 0.9926], ["La", 0.005, 0.3466, 0.5278], ["O", 0.1049, 0.8999, 0.8683], ["O", 0.1511, 0.5494, 0.8554], ["Be", 0.7574, 0.0225, 0.3856], ["O", 0.8698, 0.2716, 0.3766], ["La", 0.8442, 0.6294, 0.618], ["La", 0.2455, 0.7387, 0.7852], ["O", 0.3881, 0.5367, 0.2224], ["La", 0.6234, 0.764, 0.4211], ["La", 0.3751, 0.457, 0.8952], ["O", 0.8135, 0.4515, 0.5218], ["O", 0.6277, 0.6449, 0.583], ["O", 0.9498, 0.7523, 0.036], ["O", 0.4028, 0.6079, 0.7447], ["La", 0.5334, 0.0337, 0.2771], ["La", 0.8531, 0.5128, 0.3284], ["O", 0.2321, 0.7023, 0.9978], ["O", 0.6611, 0.0778, 0.4562], ["O", 0.9174, 0.1381, 0.094], ["La", 0.2272, 0.1503, 0.3758], ["La", 0.7532, 0.0134, 0.6272], ["O", 0.6047, 0.2209, 0.2777], ["O", 0.3093, 0.3668, 0.7177], ["O", 0.1644, 0.4879, 0.4621], ["La", 0.1208, 0.3257, 0.7911], ["La", 0.3575, 0.1597, 0.0079], ["O", 0.5392, 0.7026, 0.2316], ["La", 0.1948, 0.5596, 0.2717], ["La", 0.608, 0.005, 0.9171], ["O", 0.9655, 0.9313, 0.207], ["O", 0.8033, 0.826, 0.5309], ["La", 0.7504, 0.2657, 0.1503], ["O", 0.3664, 0.1389, 0.2092], ["O", 0.4144, 0.6472, 0.4228], ["Be", 0.1594, 0.5899, 0.985], ["O", 0.0358, 0.1448, 0.2805], ["O", 0.038, 0.5102, 0.6513], ["O", 0.557, 0.9193, 0.0896], ["O", 0.4204, 0.0742, 0.8168], ["O", 0.2097, 0.3372, 0.26], ["O", 0.1048, 0.5248, 0.0876], ["O", 0.0803, 0.1279, 0.8364], ["Be", 0.8597, 0.0848, 0.9851], ["La", 0.0775, 0.3049, 0.1179], ["La", 0.3499, 0.5125, 0.571], ["La", 0.5848, 0.6938, 0.809], ["O", 0.6626, 0.2005, 0.6626], ["O", 0.9542, 0.4321, 0.8554], ["O", 0.4777, 0.6229, 0.9758], ["La", 0.2948, 0.8177, 0.4567], ["O", 0.5441, 0.4178, 0.5803], ["O", 0.2272, 0.3082, 0.9674], ["O", 0.8025, 0.6997, 0.298], ["O", 0.4671, 0.9005, 0.4117], ["O", 0.6726, 0.442, 0.2813], ["La", 0.4303, 0.3339, 0.2676], ["Be", 0.4465, 0.6294, 0.2971], ["Be", 0.93, 0.1539, 0.3658], ["La", 0.5989, 0.5354, 0.1095], ["O", 0.9404, 0.2451, 0.691], ["O", 0.1921, 0.0368, 0.028], ["O", 0.6983, 0.3847, 0.9945], ["O", 0.9337, 0.0051, 0.7105], ["O", 0.9031, 0.4132, 0.1546], ["O", 0.4311, 0.8495, 0.8653], ["Be", 0.1267, 0.0266, 0.9123], ["Be", 0.0239, 0.5449, 0.785], ["O", 0.6934, 0.5201, 0.7441], ["Be", 0.1013, 0.5899, 0.5417], ["La", 0.7616, 0.3309, 0.7932], ["La", 0.4566, 0.2316, 0.6708], ["La", 0.4103, 0.7777, 0.0778], ["O", 0.2041, 0.6774, 0.5893], ["O", 0.8827, 0.0449, 0.4277], ["O", 0.6989, 0.8731, 0.7772], ["O", 0.7171, 0.6672, 0.9978]]}, "structure_after_r2scan": {"lattice_angstrom": [[11.311, -0.243, -0.002], [-0.243, 11.586, 0.263], [-0.002, 0.263, 11.763]], "sites_fractional": [["Be", 0.6206, 0.5146, 0.6351], ["Be", 0.9367, 0.1315, 0.7804], ["O", 0.5213, 0.3202, 0.8485], ["La", 0.8932, 0.8416, 0.8574], ["La", 0.8876, 0.5521, 0.9896], ["O", 0.1451, 0.1965, 0.5512], ["O", 0.9532, 0.6621, 0.7951], ["La", 0.9493, 0.8498, 0.3951], ["O", 0.2374, 0.7653, 0.2415], ["O", 0.2945, 0.9311, 0.6947], ["Be", 0.9738, 0.0643, 0.1905], ["O", 0.7227, 0.9348, 0.2982], ["O", 0.6031, 0.1805, 0.0177], ["La", 0.1168, 0.0193, 0.6464], ["La", 0.112, 0.8451, 0.0907], ["Be", 0.5756, 0.3118, 0.975], ["La", 0.6637, 0.2831, 0.4641], ["La", 0.7647, 0.8214, 0.1402], ["O", 0.0067, 0.6612, 0.4669], ["O", 0.4777, 0.3604, 0.0616], ["Be", 0.3817, 0.954, 0.7934], ["O", 0.4173, 0.2408, 0.4502], ["O", 0.8371, 0.1514, 0.8757], ["O", 0.1466, 0.9555, 0.4561], ["O", 0.8083, 0.9623, 0.9951], ["La", 0.0073, 0.3487, 0.5314], ["O", 0.0971, 0.8969, 0.8657], ["O", 0.1529, 0.5458, 0.8612], ["Be", 0.7577, 0.022, 0.386], ["O", 0.8762, 0.2744, 0.3819], ["La", 0.8528, 0.6275, 0.6165], ["La", 0.2411, 0.7402, 0.7837], ["O", 0.399, 0.5373, 0.2114], ["La", 0.6207, 0.7571, 0.4225], ["La", 0.3725, 0.4542, 0.8946], ["O", 0.8136, 0.4521, 0.5193], ["O", 0.6064, 0.6401, 0.5871], ["O", 0.9435, 0.7442, 0.0435], ["O", 0.3982, 0.6093, 0.7486], ["La", 0.5318, 0.0284, 0.2749], ["La", 0.8493, 0.5125, 0.3287], ["O", 0.2281, 0.707, 0.9921], ["O", 0.6595, 0.0734, 0.4517], ["O", 0.9172, 0.1421, 0.0942], ["La", 0.2266, 0.1499, 0.3801], ["La", 0.7449, 0.0073, 0.6236], ["O", 0.6079, 0.216, 0.2754], ["O", 0.3024, 0.3669, 0.7189], ["O", 0.1652, 0.4946, 0.465], ["La", 0.1126, 0.3243, 0.7994], ["La", 0.3601, 0.1571, 0.013], ["O", 0.5544, 0.7056, 0.2244], ["La", 0.2065, 0.5552, 0.274], ["La", 0.6132, 0.0144, 0.9154], ["O", 0.9685, 0.9323, 0.2038], ["O", 0.8005, 0.8204, 0.5344], ["La", 0.7515, 0.2675, 0.147], ["O", 0.3617, 0.1369, 0.2141], ["O", 0.411, 0.6391, 0.406], ["Be", 0.1623, 0.5885, 0.9861], ["O", 0.0347, 0.1471, 0.278], ["O", 0.0413, 0.5145, 0.6535], ["O", 0.5444, 0.9314, 0.0881], ["O", 0.4222, 0.0762, 0.8303], ["O", 0.214, 0.3418, 0.2675], ["O", 0.1148, 0.5204, 0.0916], ["O", 0.0797, 0.1233, 0.8306], ["Be", 0.8628, 0.0865, 0.9878], ["La", 0.0808, 0.3122, 0.1245], ["La", 0.36, 0.522, 0.5769], ["La", 0.5831, 0.6958, 0.8061], ["O", 0.6536, 0.1873, 0.6645], ["O", 0.9478, 0.4335, 0.8522], ["O", 0.4744, 0.6181, 0.9725], ["La", 0.2849, 0.8102, 0.439], ["O", 0.5474, 0.4098, 0.5938], ["O", 0.2228, 0.3029, 0.9735], ["O", 0.805, 0.7019, 0.3063], ["O", 0.4674, 0.8908, 0.4127], ["O", 0.6647, 0.4409, 0.2821], ["La", 0.4365, 0.3321, 0.2647], ["Be", 0.4571, 0.6283, 0.2859], ["Be", 0.9331, 0.158, 0.3672], ["La", 0.5996, 0.5371, 0.1033], ["O", 0.9366, 0.2462, 0.6933], ["O", 0.1965, 0.0274, 0.0173], ["O", 0.7041, 0.3943, 0.9902], ["O", 0.9214, 0.0068, 0.7168], ["O", 0.8996, 0.4208, 0.1563], ["O", 0.4305, 0.8475, 0.8643], ["Be", 0.1278, 0.0212, 0.9044], ["Be", 0.0261, 0.5456, 0.7853], ["O", 0.7039, 0.5232, 0.7418], ["Be", 0.1078, 0.594, 0.543], ["La", 0.756, 0.3282, 0.789], ["La", 0.4482, 0.2323, 0.6779], ["La", 0.4111, 0.7734, 0.0693], ["O", 0.2164, 0.6799, 0.5886], ["O", 0.8845, 0.0459, 0.4302], ["O", 0.691, 0.8772, 0.78], ["O", 0.7167, 0.6766, 0.9865]]}, "run_times": ["r²SCAN and HSE06 on the channel's crystal in our DFT code (8 atoms): 40 s on 16 vCPUs (AMD EPYC).", "melt, quench and vibrations of the glass with PET-MAD, 6 runs (101 atoms): 2,463 to 2,629 s each on 4 vCPUs (AMD EPYC).", "r²SCAN relaxation of the glass in our DFT code, 6 runs (101 atoms): 337 to 591 s each on 16 vCPUs (AMD EPYC, Intel Xeon).", "levels of the glass in our DFT code, once with HSE06 and twice with dielectric-dependent PBE0, 6 runs (101 atoms): 236 to 787 s each on 16 vCPUs (AMD EPYC, Intel Xeon).", "melt and quench of the insulator on the channel with PET-MAD, 10 runs (219 atoms): 1,237 to 3,216 s each on 16 vCPUs (AMD EPYC).", "r²SCAN relaxation of the stack in our DFT code, 10 runs (219 atoms): 175 to 739 s each on 16 vCPUs (AMD EPYC, Intel Xeon)."]}